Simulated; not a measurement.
{"formula": "MnAu2Cl8", "space_group": "C2/c", "property": "altermagnetism and spin splitting", "method": {"name": "r²SCAN+U+rVV10 (U = 1.7 eV on Mn)", "program": "dft", "known_error": "Its classing of a given order agreed with a second analysis for all 137 antiferromagnets in our tests, so it is as sure as the calculated order and structure."}, "notes": ["These values belong to the calculated collinear order, which may well not be the real one, and another order would have others.", "The values leave out spin–orbit coupling.", "The remaining notes are on the crystal's structure and ground state.", "In our tests on five chlorides and bromides, the gap in r²SCAN with a U was up to 1.5 eV too narrow.", "r²SCAN+U+rVV10 can choose the wrong magnetic order, or give one to a crystal that really has none."], "caution": "The crystal's structure or ground state is in some doubt; see the notes after the results.", "structure": {"cell": {"a": 16.718, "b": 7.289, "c": 12.668, "beta": 133.81}, "sites": [["Mn", "4e", 0, 0.0104, 0.25], ["Au", "8f", 0.1324, 0.1535, 0.1403], ["Cl", "8f", 0.0308, 0.2421, 0.4243], ["Cl", "8f", 0.0637, 0.2596, 0.9188], ["Cl", "8f", 0.1965, 0.0476, 0.359], ["Cl", "8f", 0.2101, 0.4438, 0.7977]], "relaxed_in": "r²SCAN+U+rVV10 (U = 1.7 eV on Mn)", "starting_structure": "a guess, made by putting other elements into another crystal's structure, and relaxing or resizing it with learned potentials"}, "values": {"is_altermagnet": false, "largest_spin_moment_within_a_sphere_μB": 4.49}, "ground_state": {"method": "r²SCAN+U+rVV10", "program": "dft", "energy_above_hull_meV_per_atom": 0, "magnetic_order": "antiferromagnetic", "kind_of_order_is_decided_in_this_method": false}, "notes_on_the_results": {"notes": ["In the calculated order, spins are opposed in all of the Mn–Mn pairs at 6.34 Å and in all at 6.99 Å. The real crystal's pattern can be another.", "It isn't an altermagnet, since an inversion takes one spin's atoms to the other's, which makes the two spins' bands the same at every k-point. None of the orders that were searched is one.", "The remaining notes are on the crystal's structure and ground state.", "The magnetic order is undecided, since the lowest states are too close to rank with confidence."]}}